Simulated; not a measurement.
{"formula": "Co2Sn5", "space_group": "C2/c", "property": "relaxed structure and formation energy", "method": {"name": "r²SCAN", "program": "dft", "known_error": "On alloys and other crystals with few anions or none in our tests, it missed measured formation enthalpies by 0.05 eV per atom and volumes by 1.5% on average. Its competing phases and elements may have used any of our builds. Put on one zero, their energies agreed within 0.13 meV per atom in nine of ten, but about one magnetic run in fifty ended in another state."}, "notes": ["A learned potential took the relaxation's first steps, and DFT finished it. No distortion of lower symmetry was looked for, except any that an order of spins or orbitals brings, so the crystal may be unstable against one.", "The values with spin–orbit coupling rest on a further run, with no atom moved. All the others leave it out.", "The hull is built from a list of measured and predicted phases of these elements, in the same method. Most of those were relaxed by a learned potential and then loosely by DFT, which in a few left the potential's cell as it was.", "In our tests the cohesive energies of 22 transition metals missed by 0.4 eV per atom on average, and a compound carries its elements' errors in proportion.", "The states at the Fermi level are averaged over about 0.1 eV.", "A label such as Sn1 counts that element's sites, in the structure's order.", "The formation energy is relative to ferromagnetic fcc Co (lower in r²SCAN than its usual form) and grey Sn.", "Our list of phases has no other structure of this formula, so none was compared.", "r²SCAN puts the magnetic metals Cr, Fe and Co too low in energy beside many of their compounds, so one that has been made can seem unstable, most of all where that element is among its competing phases. In our tests, the formation energies of CoSb, Co₂P, Zr₂Co, HfCo₂, FeGe, FeSi and Cr₃Si lay about 0.1 to 0.2 eV per atom above measured ones, but those of Pt's alloys with Cr or Fe (CrPt₃, FePt, FePt₃ and Fe₃Pt) lay about as far below. r²SCAN puts grey tin, the reference for Sn, about 0.1 eV per atom too far below white tin, the metal (against the real difference in Mehl et al., arXiv:2010.07168). So a metal's formation energy can be about 0.1 eV too high for each Sn atom, as our fit to measured intermetallics also finds, with a wide scatter. That changes its energy above the hull only where elemental Sn is a competing phase."], "structure": {"cell": {"a": 13.711, "b": 6.498, "c": 6.428, "beta": 102.79}, "sites": [["Co", "8f", 0.111, 0.2328, 0.0988], ["Sn", "4e", 0, 0.94, 0.25], ["Sn", "8f", 0.0894, 0.3923, 0.4528], ["Sn", "8f", 0.2124, 0.1087, 0.7913]], "relaxed_in": "r²SCAN", "before_relaxation": {"source": "a calculated one from the Alexandria database", "space_group": "C2/c", "cell": {"a": 13.891, "b": 6.506, "c": 6.499, "beta": 102.58}, "sites": [["Co", "8f", 0.1112, 0.2303, 0.0963], ["Sn", "4e", 0, 0.9371, 0.25], ["Sn", "8f", 0.0901, 0.3931, 0.449], ["Sn", "8f", 0.213, 0.1081, 0.7908]]}}, "values": {"formation_energy_eV_per_atom": 0.179, "energy_above_hull_meV_per_atom": 179, "cohesive_energy_eV_per_atom": 3.5, "band_gap_eV": 0.0, "states_at_fermi_level_per_eV_per_atom": 0.51, "unenhanced_sommerfeld_coefficient_mJ_per_K2_per_mol_of_atoms": 1.19, "density_g_per_cm3": 8.46, "volume_Å3_per_atom": 19.95, "magnetic_order": "none", "formation_energy_with_spin_orbit_eV_per_atom": 0.181, "band_gap_with_spin_orbit_eV": 0.0, "states_at_fermi_level_with_spin_orbit_per_eV_per_atom": 0.51, "dimensions_of_bonding": 3, "is_polar": false, "nearest_neighbours_Å": {"Co–Sn": 2.58}, "neighbours": {"Co": "8 Sn at 2.58 to 2.89 Å", "Sn1": "4 Co (2 at 2.66 and 2 at 2.75 Å) and 8 Sn (2 at 2.88 and 6 at 3.29 to 3.34 Å)", "Sn2": "3 Co (1 at 2.58, 1 at 2.60 and 1 at 2.89 Å) and 9 Sn at 3.00 to 3.51 Å", "Sn3": "3 Co (1 at 2.58, 1 at 2.76 and 1 at 2.78 Å) and 4 Sn at 2.88 to 3.23 Å"}, "shortest_distances_of_other_pairs_Å": {"Co–Co": 3.96}, "lowest_mixture_of_other_formulas": [{"formula": "Sn", "share_of_atoms": 0.714}, {"formula": "Co", "share_of_atoms": 0.286}], "energy_above_that_mixture_meV_per_atom": 179}, "notes_on_the_results": {"notes": ["No lower state came from starting with parallel or opposed spins."]}, "run_times": {"relaxation_and_ground_state": ["The learned potential PET-OMat, first guess at the structure, which DFT may not use (14 atoms): 8 s on 4 vCPUs (Intel Xeon).", "r²SCAN single point, 8 runs: from 14 s (14 atoms, 144 k-points, light settings) to 2.4 min (28 atoms, 72 k-points, spin-polarised, light settings) on 4 vCPUs, summing to 7.4 min.", "r²SCAN single point, 4 runs (14 atoms): from 11 s (360 k-points) to 33 s (135 k-points, spin-polarised, light settings) on 16 vCPUs, summing to 87 s.", "r²SCAN relaxation (14 atoms, 144 k-points, 7 steps): 59 s on 4 vCPUs (AMD EPYC).", "r²SCAN single point with band energies (14 atoms, 144 k-points, bands at 216 k-points): 3 s on one H100 GPU.", "r²SCAN single point with density of states (14 atoms, 75 k-points, 600-point k-mesh for the density of states): 29 s on 4 vCPUs (AMD EPYC 9R45).", "r²SCAN+SOC single point with density of states (14 atoms, 75 k-points, 600-point k-mesh for the density of states): 44 s on 16 vCPUs (AMD EPYC).", "Together these used 71 vCPU-minutes and 3 s of an H100."]}}